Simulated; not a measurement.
{"formula": "CeOAt", "space_group": "P4/nmm", "property": "orbital make-up of the electronic states", "method": {"name": "r²SCAN+rVV10, with Löwdin's projections of the states", "program": "our DFT code", "known_error": "In our tests on 61 crystals, our DFT code and VASP agreed within 0.05 eV on a centre and 1 point on a share nine times in ten, but another choice of orbitals often changes a share by 10 to 60% of itself, and typically moves a centre by 0.1 eV, or by 0.3 for an early metal's d and 0.7 for a metal's p."}, "notes": ["Our DFT code projects the states on free atoms' orbitals, made orthogonal by Löwdin's method, and our own script averages over energy, so counts and shares are approximate.", "A shell's centre is the mean energy of the middle 80% of its filled states, over all its element's atoms, and its marks are the means around their 10% and 90% points. Its count includes its share of the bonds, so a formally empty shell has one too.", "What a shell has below the lowest energy that is counted, as in the 2s bands of N, O and F, is left out, so its count can be short.", "Energies are from the valence-band top, and states are counted down to −12 eV. A shell may have gaps between its marks, so its centre is a mean and needn't be a level. Weight in a distant band can pull a mark far out, and the centre too.", "The shares of the highest filled and the lowest empty state are means over any states that are degenerate with them. Those within 0.3 eV can differ, since a flatter band nearby can outweigh that state.", "The rest of the states lies in shells that aren't named, such as most elements' outer s, or in no orbital, as between the atoms. Most metals' empty p shells aren't projected on, so their neighbours' counts and shares take in part of that weight.", "The d shell of Ce is wide enough to take in part of the neighbours' states, so its weight in the filled states can be too high.", "These states are calculated without spin–orbit coupling, which would split At 6p and Ce 4f.", "The remaining notes are on the crystal's structure and ground state.", "Nearly all the compounds of At from which the hull is built are copies of like elements' compounds, so a missing competing phase is likelier than usual.", "r²SCAN leaves the 4f electron of trivalent Ce at the Fermi level, which can make an insulator a metal. A partly filled 4f shell has several states in r²SCAN, and a calculation can end in one that is up to 0.1 eV per atom above the lowest. Spin–orbit coupling, left out unless a result names it, is strong in At. In our r²SCAN tests it raised four astatides' formation energies by 0.2 eV per At atom, lowered KAtF₄'s by as much, and narrowed the astatides' gaps by up to 0.9 eV.", "Beside the open 4f shell of trivalent Ce, Eu or Yb, the gap in r²SCAN+rVV10 usually opens at the 4f levels, and was 4 to 8 times too narrow in our tests on five oxides.", "r²SCAN+rVV10 can choose the wrong magnetic order, or give one to a crystal that really has none."], "caution": "The crystal's structure or ground state is in some doubt; see the notes after the results.", "values": {"filled_shells": {"Ce 5d": {"electrons_per_atom": 1.3, "centre_eV": -4.75, "lower_mark_eV": -5.5, "upper_mark_eV": -2.8}, "Ce 4f": {"electrons_per_atom": 1.2, "centre_eV": -0.41, "lower_mark_eV": -4.0, "upper_mark_eV": 0.0}, "O 2p": {"electrons_per_atom": 4.7, "centre_eV": -4.75, "lower_mark_eV": -5.5, "upper_mark_eV": -3.6}, "At 6p": {"electrons_per_atom": 5.3, "centre_eV": -3.19, "lower_mark_eV": -4.5, "upper_mark_eV": -2.2}}, "shares_within_0.3_eV_of_the_valence_band_top_percent": {"Ce 4f": 98, "Ce 5d": 1, "O 2p": 1}, "shares_within_0.3_eV_of_the_conduction_band_bottom_percent": {"Ce 4f": 95, "Ce 5d": 4, "At 6p": 1, "the rest": 1}, "shares_of_the_highest_filled_state_percent": {"Ce 4f": 95, "O 2p": 2, "Ce 5d": 1, "At 6p": 1}, "shares_of_the_lowest_empty_state_percent": {"Ce 4f": 81, "Ce 5d": 15, "the rest": 3}}, "structure": {"origin_choice": 2, "cell": {"a": 4.14, "c": 9.46}, "sites": [["Ce", "2c", 0.25, 0.25, 0.1217], ["O", "2a", 0.75, 0.25, 0], ["At", "2c", 0.25, 0.25, 0.6692]], "relaxed_in": "r²SCAN+rVV10", "starting_structure": "a guess, made by putting other elements into another crystal's structure, with its cell estimated from like compounds, by learned potentials and a fit to DFT's volumes"}, "ground_state": {"method": "r²SCAN+rVV10", "program": "our DFT code", "energy_above_hull_meV_per_atom": 0, "magnetic_order": "antiferromagnetic", "kind_of_order_is_decided_in_this_method": false}, "notes_on_the_results": {"notes": ["The remaining notes are on the crystal's structure and ground state.", "One compound that might be among its lowest competing phases, Ce₁₆O₂₇ (from the Materials Project, space group P1, with 86 atoms in its primitive cell), went uncalculated, so the energy above the hull may be too low.", "The magnetic order is undecided, since the states that were compared may fill their orbitals differently.", "In its magnetic order, a distortion strains the crystal by up to 0.2% and shifts atoms by up to 0.02 Å, which is averaged out in the structure that is given."]}, "run_times": {"this_property": ["Our DFT code, r²SCAN+rVV10 single point with density of states (12 atoms, 84 k-points, 588-point k-mesh for the density of states, spin-polarised): 5.2 min on 16 vCPUs (Intel Xeon)."]}}